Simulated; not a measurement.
{"material": "amorphous Sb₃₀Ge₆Se₅₇Te₇", "family": "selector and phase-change alloys", "design": {"base": "Se", "second": "Te", "second_percent": 7, "third": "Sb", "third_percent": 30, "fourth": "Ge", "fourth_percent": 6}, "nominal_atomic_percent": {"Ge": 6.0, "Sb": 30.0, "Se": 57.0, "Te": 7.0}, "method": "One cell of this glass, which learned potentials quenched from the melt and DFT then relaxed. One cell's values scatter about the glass's. The melts were cooled under a load, which was chosen to bring six trial glasses near their measured densities. So fast a quench leaves more disorder than a real glass has, and the composition may really crystallise or unmix. VASP then calculated the cells in r²SCAN+rVV10 at one k-point, without spin. A cell counts as relaxed if no force is over 0.15 eV/Å. A learned potential proposes how the ions follow a strain or a field, and directions in which it slides are pinned. That can leave one cell's modulus a fifth too high. The moduli are Voigt's averages, an upper bound. Neighbours are counted within 0.4 Å of the sum of their covalent radii but not across four-membered rings, and their means are over the atoms. The mean bond length averages each kind of bond's median. The formation energy is from the elements' crystals and molecules, whose runs had their own cutoff and k-meshes, with no correction. The electrons' responses are plain r²SCAN's. The spectrum is of independent electrons on a finer mesh, with the empty bands raised by HSE06's shift. Tauc's line is fitted where α is 100,000 to 400,000 per cm. The index is at 1550 nm, from that spectrum alone. The index leaves out the defects' absorption, below the Tauc gap or under 0.25 eV in r²SCAN. A nearly gapless cell's index can be a fifth from the others'.", "check_against_measurements": {"summary": "Against measurements on chalcogenide films and glasses, this method's mean error, and its root-mean-square error in a change, were: density 3% low and 4% (32 cases, and 1 with no value); Young's modulus 14% low and 20% (32 cases); index 7% high and 11% (18 cases); dielectric constant κ 4% high and 24% (8 cases, and 2 with no value); Tauc gap 22% low and 29% (27 cases). Over amorphous materials of all sorts, they were 1% high and 2% for 50 bond lengths, and 1% high and 13% for 53 coordination numbers. Between like materials the Tauc gap did no better than predicting no change. There were too few cases to judge dielectric constant κ. No formation energy or thermal conductivity was compared.", "properties": {"density": {"bar": "met", "least_change_taken_as_resolved": "10%"}, "Young's modulus": {"bar": "missed, with an error in a change of 20%, against a bar of 13% and 44% for predicting no change", "least_change_taken_as_resolved": "22%"}, "refractive index": {"bar": "missed, with an error in a change of 11%, against a bar of 3.5% and 22% for predicting no change", "least_change_taken_as_resolved": "13%"}, "mean bond length": {"bar": "missed, with an error in a change of 2.7% among films, against a bar of 2% and 22% for predicting no change", "least_change_taken_as_resolved": "4%"}, "mean coordination number": {"bar": "missed, with an error in a change of 13% (15% among films), against a bar of 10% and 69% for predicting no change", "least_change_taken_as_resolved": "17%"}}, "failed": {"Tauc gap, between like materials": "an error in a change of 29%, against a bar of 9% and 24% for predicting no change"}}, "atoms_in_the_cell": {"Ge": 6, "Sb": 30, "Se": 57, "Te": 7}, "density_g_per_cm3": 5.026, "youngs_modulus_gpa": 15.738, "mean_coordination": 2.46, "mean_bond_length_angstrom": 2.596, "formation_energy_ev_per_atom": -0.168, "static_dielectric_constant": 19.243, "refractive_index": 3.153, "tauc_gap_ev": 1.337, "bulk_modulus_gpa": 13.748, "shear_modulus_gpa": 6.011, "electronic_dielectric_constant": 9.398, "hse06_gap_between_levels_at_gamma_ev": 1.162, "failures": [], "structure_from_the_learned_potential": {"cubic_cell_side_angstrom": 14.503, "positions_angstrom": {"Ge": [[12.424, 13.259, 11.02], [1.55, 3.782, 4.631], [11.618, 3.461, 8.524], [12.004, 9.438, 5.01], [11.339, 14.335, 14.173], [7.842, 3.743, 9.949]], "Sb": [[4.734, 3.42, 12.668], [4.915, 7.547, 5.573], [1.933, 14.33, 8.028], [0.538, 3.606, 8.411], [10.732, 2.098, 2.189], [4.005, 11.471, 10.714], [1.015, 6.983, 12.78], [13.504, 11.897, 3.1], [2.285, 4.744, 1.024], [8.716, 13.155, 7.764], [8.125, 5.933, 4.041], [7.249, 8.749, 1.887], [8.456, 2.458, 13.563], [2.014, 10.791, 7.145], [0.27, 0.887, 3.092], [0.19, 12.266, 13.516], [11.88, 10.76, 8.93], [5.841, 0.057, 11.753], [6.051, 11.932, 0.04], [9.513, 9.098, 13.028], [0.333, 3.127, 12.258], [7.617, 8.829, 9.506], [2.655, 7.792, 9.216], [8.893, 2.952, 6.341], [2.545, 12.171, 2.035], [5.352, 8.047, 12.899], [11.86, 5.98, 12.242], [0.554, 7.25, 4.056], [8.771, 10.831, 5.004], [5.696, 0.442, 7.71]], "Se": [[7.711, 7.377, 14.112], [9.228, 3.938, 1.046], [4.906, 9.922, 4.508], [3.84, 13.052, 12.844], [11.231, 10.534, 3.044], [6.008, 1.889, 14.369], [12.525, 7.183, 4.792], [12.864, 2.395, 10.188], [9.471, 0.061, 1.139], [10.546, 14.393, 11.916], [11.31, 7.584, 14.179], [2.518, 2.409, 13.755], [14.303, 14.309, 12.004], [1.303, 13.993, 0.607], [0.862, 8.833, 0.273], [12.535, 13.298, 8.669], [12.545, 14.217, 3.746], [7.741, 4.617, 12.185], [9.755, 7.878, 10.727], [2.549, 10.007, 4.559], [12.303, 12.206, 0.176], [1.713, 12.326, 9.745], [7.45, 7.611, 6.011], [7.91, 1.446, 9.818], [13.613, 7.561, 11.137], [8.451, 1.114, 4.462], [4.614, 5.367, 14.362], [11.056, 1.737, 6.982], [3.846, 13.38, 6.586], [0.563, 8.794, 8.02], [9.443, 11.42, 9.61], [10.21, 4.7, 4.927], [5.985, 12.897, 9.686], [13.77, 10.933, 5.589], [9.522, 7.702, 2.802], [7.728, 13.258, 12.988], [10.204, 9.244, 6.528], [13.82, 8.222, 1.949], [5.839, 6.906, 10.156], [1.676, 13.446, 4.119], [9.724, 4.855, 8.895], [10.269, 12.835, 5.727], [5.079, 6.236, 3.294], [1.677, 4.677, 10.647], [8.304, 10.994, 1.202], [3.151, 3.133, 2.943], [14.421, 4.823, 3.246], [13.687, 4.939, 13.89], [12.557, 1.76, 0.22], [4.19, 9.629, 8.14], [13.088, 5.107, 7.651], [12.497, 10.926, 11.511], [6.94, 11.583, 6.729], [4.6, 9.616, 0.416], [2.512, 8.917, 11.591], [6.68, 10.028, 11.657], [0.558, 1.879, 5.594]], "Te": [[3.121, 7.428, 2.081], [5.864, 4.836, 8.56], [2.227, 5.29, 6.62], [5.076, 13.38, 2.267], [3.67, 1.697, 9.261], [6.418, 2.48, 3.697], [4.993, 2.769, 6.044]]}}, "structure_relaxed_by_dft": {"cubic_cell_side_angstrom": 14.633, "positions_angstrom": {"Ge": [[12.487, 13.294, 11.147], [1.59, 3.753, 4.52], [11.795, 3.666, 8.733], [12.14, 9.49, 5.051], [11.441, 14.406, 14.314], [8.041, 3.786, 10.125]], "Sb": [[5.071, 3.452, 12.852], [4.819, 7.825, 5.58], [2.019, 14.529, 8.109], [0.674, 3.73, 8.272], [10.911, 2.116, 2.206], [4.013, 11.686, 10.868], [0.983, 7.117, 12.847], [13.651, 11.957, 3.149], [2.557, 4.406, 0.837], [8.814, 13.145, 7.995], [8.071, 5.956, 4.151], [7.288, 8.748, 1.974], [8.787, 2.434, 13.662], [2.001, 10.955, 7.191], [0.215, 0.859, 3.065], [0.129, 12.374, 13.627], [11.94, 10.772, 9.052], [6.058, 0.033, 11.863], [6.062, 12.0, 0.049], [9.436, 9.205, 13.134], [0.084, 3.248, 12.134], [7.537, 8.937, 9.645], [2.678, 7.988, 9.349], [9.103, 2.986, 6.493], [2.59, 12.352, 2.029], [5.274, 8.068, 13.059], [11.898, 6.14, 12.286], [0.548, 7.279, 3.888], [8.905, 10.888, 5.126], [5.78, 0.455, 7.703]], "Se": [[7.657, 7.461, 14.255], [9.436, 3.94, 1.038], [4.843, 10.141, 4.436], [3.959, 13.375, 12.945], [11.352, 10.623, 3.108], [6.346, 1.824, 14.439], [12.729, 7.241, 4.786], [12.576, 2.569, 10.682], [9.571, 0.112, 1.145], [10.6, 14.389, 12.07], [11.319, 7.757, 14.218], [2.818, 2.386, 13.797], [14.314, 14.436, 12.148], [1.263, 14.114, 0.584], [0.721, 8.98, 0.157], [12.465, 13.347, 8.787], [12.642, 14.277, 3.742], [8.008, 4.653, 12.355], [9.596, 7.859, 10.911], [2.483, 10.108, 4.631], [12.391, 12.266, 0.195], [1.763, 12.576, 9.853], [7.377, 7.734, 6.045], [8.128, 1.494, 9.882], [13.722, 7.684, 11.2], [8.697, 1.108, 4.631], [4.921, 5.281, 0.045], [11.373, 1.924, 7.16], [3.905, 13.541, 6.646], [0.607, 8.924, 8.07], [9.493, 11.335, 9.812], [10.223, 4.824, 5.023], [6.041, 12.993, 9.772], [13.894, 11.002, 5.637], [9.521, 7.646, 2.813], [7.818, 13.226, 13.231], [10.338, 9.171, 6.553], [13.858, 8.253, 1.836], [5.785, 6.947, 10.281], [1.623, 13.561, 4.117], [9.829, 4.987, 8.979], [10.411, 12.846, 5.964], [4.731, 6.396, 3.338], [1.593, 4.731, 10.578], [8.288, 11.006, 1.266], [3.204, 2.922, 2.931], [14.598, 4.824, 3.157], [13.701, 5.02, 13.87], [12.678, 1.71, 0.187], [4.194, 9.859, 8.28], [13.289, 5.278, 7.862], [12.66, 10.958, 11.597], [7.074, 11.593, 6.87], [4.509, 9.609, 0.509], [2.433, 9.123, 11.723], [6.577, 10.086, 11.845], [0.543, 1.914, 5.546]], "Te": [[3.085, 7.721, 1.823], [6.063, 4.872, 8.761], [2.276, 5.315, 6.513], [5.105, 13.621, 2.186], [3.815, 1.736, 9.318], [6.67, 2.393, 3.722], [5.221, 2.809, 6.05]]}}, "run_times": ["melt and quench on a learned NEP in LAMMPS, and an anneal on PET-MAD-S 1.6, 6 runs (100 atoms): 987 to 1,271 s each on 4 vCPUs (AMD EPYC).", "r²SCAN+rVV10 relaxation in VASP, 6 runs (100 atoms): 699 to 1,761 s each on 16 vCPUs (AMD EPYC).", "r²SCAN response to a field in VASP, 3 runs (100 atoms): 1,419 to 2,995 s each on 16 vCPUs (AMD EPYC, Intel Xeon).", "r²SCAN+rVV10 force constants in VASP, 3 runs (100 atoms): 417 to 3,142 s each on 16 vCPUs (AMD EPYC).", "r²SCAN+rVV10 elastic constants in VASP, 6 runs (100 atoms): 839 to 1,267 s each on 16 vCPUs (AMD EPYC).", "HSE06 levels in VASP, 4 runs (100 atoms): 153 to 339 s each on 16 vCPUs (AMD EPYC, Intel Xeon).", "r²SCAN optical spectrum in VASP, 4 runs (100 atoms): 581 to 769 s each on 16 vCPUs (AMD EPYC).", "r²SCAN response to a field in VASP, with no result: 136 s on 16 vCPUs (AMD EPYC)."]}